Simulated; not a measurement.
{"formula": "LaRhSe", "space_group": "P3m1", "property": "Bader charges", "method": {"name": "r²SCAN, with Bader's analysis of the density", "program": "our DFT code", "known_error": "In our tests on over 100 crystals, our DFT code's and VASP's mean charges of an element differed by 0.01 e in the median, and by about 0.3 e at most, in perchlorates, where our DFT code's match a calculation with all the electrons."}, "notes": ["A Bader charge is not an oxidation state: in a salt it's usually smaller, and in an alloy it also counts how the atoms share the space.", "Our own script averages the atoms' charges, and gives any maximum of the density on a bond between two like atoms of a non-metal or metalloid to those atoms.", "Electrons between the atoms, as in an electride, count as an atom's unless the density has a maximum there."], "values": {"mean_charges_e": {"La": 1.59, "Rh": -0.7, "Se": -0.89}, "mean_basin_volumes_Å3": {"La": 20.8, "Rh": 21.5, "Se": 22.4}}, "structure": {"cell": {"a": 4.361, "c": 3.925}, "sites": [["La", "1a", 0, 0, 0], ["Rh", "1b", "1/3", "2/3", 0.4748], ["Se", "1c", "2/3", "1/3", 0.5085]], "relaxed_in": "r²SCAN", "starting_structure": "a calculated one from the Alexandria database"}, "ground_state": {"method": "r²SCAN", "program": "our DFT code", "energy_above_hull_meV_per_atom": 110, "magnetic_order": "none"}, "run_times": {"this_property": ["Our DFT code, r²SCAN single point with Bader charges (3 atoms, 3,825 k-points): 21 s on 4 vCPUs (AMD EPYC)."]}}